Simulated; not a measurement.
{"step": "TiI4* → TiI3* + I*", "covered_by": "Al*, 24 in the cell, or 17.5 a nm²", "face": "γ-TiAl(110)", "about": "Part of a network of reactions for the thermal atomic layer deposition of TiAl on itself. The slab was cut from the crystal at rev-vdW-DF2's lattice (a = 2.808, c = 4.064 Å), and is 8.4 Å thick, with its lowest 57% of atoms held and Al outermost. Its indices are those of the usual four-atom cell, whose a is √2 times that one. In rev-vdW-DF2 it had the lowest surface energy, by only 1 to 3%, of 8 endings of 5 low-index faces that aren't polar, each in its smallest cell, at chemical potentials midway between those of the film's equilibria with its two neighbouring solids. In rev-vdW-DF2's tests of this slab with Cl, CO and an adatom, a finer k-mesh than the energies' moved an energy of adsorption by up to 0.02 eV (1.3%), a wider cell (where the site was the same) by 0.02 eV (1.4%), and more held layers by 0.09 eV (6.0%), where the percentages are of those energies' mean size. The film is taken to be this form of the crystal, though it may grow in another, or be amorphous. The clean slab has no moment in rev-vdW-DF2, but r²SCAN+rVV10 has a magnetic state that is 5 meV an atom lower, which isn't used.", "method": "Plane-wave PAW DFT in our DFT code. rev-vdW-DF2 made the structures and vibrations, from starts that learned potentials proposed, and r²SCAN+rVV10, optB88-vdW and RPBE are single points on those structures. optB88-vdW is close kin to rev-vdW-DF2, so their agreement shows little. RPBE has no dispersion, so it binds large fragments too weakly, to the slab and to each other. A star marks what is adsorbed. Energies are electronic, with no zero-point energy unless they say so. PET-MAD ran with D3 dispersion. The slab is Al48Ti36, with its lowest 48 atoms held, in a cell of 1.37 nm² by 27.5 Å, with a dipole correction. Its k-mesh is 2×2 shifted for structures and 3×3 for energies, which are extrapolated from a Gaussian smearing of 0.2 eV. Each energy had a search for lower electronic states. rev-vdW-DF2's also tested for a magnet, and the other methods have spin only where it found one. In a bond or a structure the slab's atoms are marked (s) and the layer's (l), and z is from the slab's highest atom under the layer alone. Atoms count as bonded within 1.22 times the sum of their covalent radii plus 0.1 Å, and hollows of different stacking aren't told apart. Wavenumbers are with the slab held still, so by the reduced mass the stretch of a bond to one of its atoms is too low, by up to about half where that atom is much the lighter. The layer is held still too, so the stretch of a heavy atom's bond to one of its light atoms can be several times too low. The layer serves as the surface. Its atoms stay near their places in the lowest arrangement found in which all touch the slab, and none of the slab's moves by over about 1.8 Å. Each energy is taken against that layer alone. Whatever the equation names is added to the whole layer. Whether such a layer would form, or last at a process's temperature, isn't tested here. Each reactant and product is at its lowest found, in a cell of its own with the whole layer.", "the_layer_alone_in_rev-vdW-DF2": {"copies_by_their_bonds": {"Al to 4 Al and 1 Ti": 12, "Al to 1 Al": 12}, "contacts_of_bonding_length_between_copies": {"Al–Al": 72}}, "search": "The learned potential PET-MAD began 18 scans and 40 guesses with the bonds half made, and refined the lowest. DFT tried 4 of its lowest paths, and a lower one may exist. Moves between sites are taken to be faster than the step.", "known_errors": ["Against 15 barriers of small molecules on Ru, Rh, Ir and NiAl, derived from measurements (three are those of functionals that match molecular beams, one of them RPBE), the mean absolute error was 0.41 eV (46% of the mean size) in rev-vdW-DF2, 0.50 (55%) in r²SCAN+rVV10, 0.35 (39%) in optB88-vdW and 0.16 (18%) in RPBE. On average rev-vdW-DF2 put the 7 from the gas 0.56 eV (77%) too low, the 5 splittings on the surface 0.29 eV (31%) too low and the 3 recombinations 0.28 eV (22%) too high. In rev-vdW-DF2, 29 differences between them of over 0.2 eV (0.87 on average) were 58% off, and 86% had the right sign. So rev-vdW-DF2 missed our pass mark (0.2 eV and 25%, with differences under 50% off and 85% right in sign). RPBE met it. Trends between faces are barely tested. No measured case had a halogen, a precursor or a large ligand, or was on Mo or a silicide.", "In all 26 whole reactions that were checked against tabulated enthalpies (of metal halides, carbonyls and RuO₄), all four methods put the way from the gaseous precursor to the film too far uphill, by a mean 1.6 to 1.9 eV a molecule (47% to 57% of the mean size). Their spread doesn't show this error, and how it's shared among the steps is unknown.", "That check is of clean faces. Among spectators only two values were checked, water's binding among O on Ru and CO's barrier to burning among O on Rh (with 0.44 of a layer, against the measured 0.5), and the mean absolute error was 0.18 eV (20% of the mean size) in rev-vdW-DF2, 0.33 (37%) in r²SCAN+rVV10, 0.18 (21%) in optB88-vdW and 0.27 (30%) in RPBE. These are too few for a pass.", "A lower arrangement may exist. A fragment that is no step's reactant has seldom had such a start.", "Of 161 random states and tops on covered faces, a search twice as long from another seed found one lower by over 0.1 eV for 29 (18%), by 1.12 eV at most, and only a higher one for 25. It found one for 1 of the 2 that had none.", "In 14 random cases with no spin in the narrower cells, VASP's r²SCAN+rVV10 gave the saddles' heights over their two ends within 0.008 eV of this program's on average (1.0% of their mean size), and 0.04 eV at worst."], "outcome": "The top is a saddle that was converged on DFT's forces, with a negative curvature along its mode. DFT relaxations from its two sides gave the structures before and after it. Those could stop at 0.05 eV/Å, so either may be a shelf and no true minimum.", "top_above_the_reactants_eV": {"covered": {"rev-vdW-DF2": 0.03, "r²SCAN+rVV10": 0.06, "optB88-vdW": 0.02, "RPBE": 0.03, "range": "0.04 eV, of values near zero (0.04 eV without RPBE)"}, "clean": {"rev-vdW-DF2": 0.13, "r²SCAN+rVV10": 0.11, "optB88-vdW": 0.17, "RPBE": 0.22}}, "top_above_the_free_molecule_eV": {"covered": {"rev-vdW-DF2": -2.04, "r²SCAN+rVV10": -2.22, "optB88-vdW": -2.0, "RPBE": -0.56, "range": "1.66 eV, 97% of their mean size (0.22 eV without RPBE)", "signs": "agree"}, "clean": {"rev-vdW-DF2": -0.86, "r²SCAN+rVV10": -0.84, "optB88-vdW": -0.95, "RPBE": 0.05}}, "rise_of_the_top_from_the_clean_face_eV": {"rev-vdW-DF2": -1.18, "r²SCAN+rVV10": -1.37, "optB88-vdW": -1.05, "RPBE": -0.61, "range": "0.76 eV, 72% of their mean size (0.32 eV without RPBE)", "signs": "agree"}, "rates": {"about": "By transition-state theory, at kT/h over the highest in free energy of the top and the two sides, with no tunnelling, diffusion or count of equivalent paths. Where two fragments meet, a constant is per site, and is to be multiplied by both coverages. The adsorbate's atoms vibrate harmonically on a rigid slab, with imaginary modes and those under 50 cm⁻¹ raised to that, which understates the entropy of what is loosely bound. They leave out the layer's own vibrations and the entropy of its arrangements. The products apart have no energy here, so no rise to them is counted.", "°C": [200, 300, 400], "forward": {"rev-vdW-DF2_zero_point_change_to_the_top_eV": 0.0, "rev-vdW-DF2_prefactor_over_the_top_at_300_°C_per_s": "1.8e+12", "log10_rate_constant_per_s": {"rev-vdW-DF2": [11.9, 12.0, 12.0], "r²SCAN+rVV10": [11.7, 11.8, 11.9], "optB88-vdW": [12.0, 12.1, 12.1], "RPBE": [12.0, 12.1, 12.1], "range": [0.3, 0.3, 0.2], "range_without_RPBE": [0.3, 0.3, 0.2]}}, "from_the_gas": {"about": "Of an ideal gas that is trapped at every collision, and then either leaves or takes this step, on 15 sites a nm².", "collisions_per_site_and_s_at_10_Pa": [3400.0, 3100.0, 2900.0], "log10_chance_per_collision": {"rev-vdW-DF2": [0.0, 0.0, 0.0], "r²SCAN+rVV10": [0.0, 0.0, 0.0], "optB88-vdW": [0.0, 0.0, 0.0], "RPBE": [-0.2, -0.6, -1.1], "range": [0.2, 0.6, 1.1], "range_without_RPBE": [0.0, 0.0, 0.0]}}}, "in_rev-vdW-DF2": {"apart": {"TiI4*": "Ti to 5 Al; I to 2 Al (×2); I to 1 Al (×2)", "I*": "I to 2 Al"}, "along_the_path": {"before": {"eV_against_the_top_on_the_structures_mesh": -0.03, "parting_Ti1–I2_Å": 3.06, "bonded": "Ti to 5 Al; I to 2 Al (×2); I to 1 Al (×2)"}, "top": {"eV_against_the_top_on_the_structures_mesh": 0.0, "parting_Ti1–I2_Å": 3.52, "bonded": "Ti to 6 Al; I to 2 Al (×2); I to 1 Al (×2)"}, "after": {"eV_against_the_top_on_the_structures_mesh": -0.34, "parting_Ti1–I2_Å": 4.66, "bonded": "Ti to 6 Al; I to 2 Al; I to 1 Al (×3)"}}, "at_the_top": {"bonds_to_the_slab_Å": {"Ti1–Al(l)": [2.64, 2.7, 2.72, 3.14, 3.18, 3.25], "I2–Al(l)": [2.75, 2.88], "I3–Al(l)": [2.69], "I4–Al(l)": [2.8, 3.1], "I5–Al(l)": [2.66]}, "own_bonds_Å": {"Ti1–I3": 2.93, "Ti1–I4": 2.95, "Ti1–I5": 3.01}, "bader_charge_e": -1.61, "bader_charges_e": {"Ti1": 1.0, "I2": -0.67, "I3": -0.66, "I4": -0.63, "I5": -0.66}, "work_function_eV": {"the_layer_alone": 4.44, "with_it": 4.46}, "moment_of_the_cell_μB": 0.69, "wavenumbers_cm-1": "18i 16 24 36 57 58 64 73 82 93 99 102 138 173 189", "structure_Å": "Ti1 0.00 0.00 4.03; I2 2.49 2.24 5.12; I3 1.83 -1.72 5.53; I4 -1.51 2.24 5.21; I5 -1.99 -1.70 5.51; Al(l) 0.09 2.08 1.53; Al(l) 2.07 -2.13 2.88; Al(l) -1.96 -2.17 2.89; Al(l) 2.25 0.70 2.70; Al(l) -2.13 0.65 2.62; Al(l) 0.05 -0.77 1.42; Al(l) 2.13 3.75 2.84; Al(l) -1.95 3.66 2.83"}}, "notes": ["TiI4* is bound differently on the clean face (I to 1 Al (×3)), so the two faces' values are of unlike states.", "On the clean face, the reactants are still whole on both sides of the saddle, so it only changes how they're bound. ", "The two faces' tops are bound in unlike ways, so their difference includes a change of path."], "doubts": ["Some of these results are doubtful; see the notes after them."], "notes_on_the_results": {"doubts": ["TiI4* has a moment, but r²SCAN+rVV10 would make the whole slab a magnet. So that method ran without spin, and its energy includes rev-vdW-DF2's change with spin, of -0.02 eV.", "In rev-vdW-DF2 3 of 5 starts of TiI4* didn't stay as they were. The lowest of those became TiI3* + I*, 0.31 eV below the given state, which may be short-lived.", "On PET-MAD 15 of 112 starts of TiI4* broke up, so it may split as it lands. Its state is only the lowest that stayed whole.", "TiI4* on the clean face has a moment, but r²SCAN+rVV10 would make the whole slab a magnet. So that method ran without spin, and its energy includes rev-vdW-DF2's change with spin, of -0.06 eV.", "TiI4* on the clean face has a moment in RPBE that differs from rev-vdW-DF2's by over 2 μB, so that energy may include the slab's own magnetism.", "The top has a moment, but r²SCAN+rVV10 would make the whole slab a magnet. So that method ran without spin, and its energy includes rev-vdW-DF2's change with spin, of -0.01 eV.", "The clean face's top has a moment, but r²SCAN+rVV10 would make the whole slab a magnet. So that method ran without spin, and its energy includes rev-vdW-DF2's change with spin, of -0.08 eV.", "The clean face's top has a moment in RPBE that differs from rev-vdW-DF2's by over 2 μB, so that energy may include the slab's own magnetism."]}, "run_times": ["a search for a fragment's layers with the learned potential PET-MAD (114 atoms): 3,559 s on 16 vCPUs (AMD EPYC).", "anneals by molecular dynamics, and relaxations with a learned potential, and not DFT (108 atoms): 106 s on one shared H100.", "relaxations with a learned potential, and not DFT (108 atoms): 1 s on one shared H100.", "rev-vdW-DF2 relaxation of a slab in our DFT code, 2 runs (108 atoms): 40 to 96 s each on 16 vCPUs (AMD EPYC, Intel Xeon).", "rev-vdW-DF2 single point on a slab in our DFT code, with a search for lower electronic states, 4 runs (108 to 113 atoms): 56 to 735 s each on 16 vCPUs (Intel Xeon).", "a search for a fragment's poses with the learned potential PET-MAD (113 atoms): 1,219 s on 16 vCPUs (AMD EPYC).", "a search for a step's saddles with the learned potential PET-MAD (113 atoms): 1,119 s on 16 vCPUs (AMD EPYC).", "rev-vdW-DF2 search for a saddle and its ends in our DFT code, with the learned potential PET-MAD choosing the steps (113 atoms): 2,853 s on 16 vCPUs (Intel Xeon).", "r²SCAN+rVV10 single point on a slab in our DFT code, with a search for lower electronic states, 2 runs (108 to 113 atoms): 217 to 428 s each on 16 vCPUs (AMD EPYC, Intel Xeon).", "optB88-vdW single point on a slab in our DFT code, with a search for lower electronic states (108 atoms): 52 s on 16 vCPUs (AMD EPYC).", "RPBE single point on a slab in our DFT code, with a search for lower electronic states (108 atoms): 77 s on 16 vCPUs (Intel Xeon).", "rev-vdW-DF2 single point on a slab in our DFT code, with a search for lower electronic states (113 atoms): 318 s on 32 vCPUs (Intel Xeon).", "optB88-vdW single point on a slab in our DFT code, with a search for lower electronic states (113 atoms): 202 s on 32 vCPUs (AMD EPYC).", "RPBE single point on a slab in our DFT code, with a search for lower electronic states (113 atoms): 140 s on 32 vCPUs (AMD EPYC).", "rev-vdW-DF2 force constants of an adsorbate by finite differences in our DFT code (113 atoms): 1,422 s on 16 vCPUs (Intel Xeon)."]}